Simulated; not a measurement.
{"material": "amorphous SiO₂/largely crystalline HfO₂ with an oxide layer of 75% Nb and 25% B", "family": "dipole layers between amorphous silica and largely crystalline hafnia", "design": {"dopant": "Nb", "codopant": "B", "share": 25}, "added_cations_1e14_per_cm2": {"B": 1.81, "Nb": 5.44}, "method": "Learned potentials made this structure. NEP89 quenched the two films, and PET-MAD relaxed them, and then, with every mass set to 25 u, melted the middle of the stack at 5000 K, held it at 3200 K for 4.5 ps, cooled it to 1400 K in 9 ps and then to 100 K, and relaxed it. r²SCAN at 500 eV (PAW, Γ point, dipole correction) then relaxed it for up to 12 steps, towards 0.12 eV/Å. Atoms tagged 0 stayed where the potentials put them, and those tagged 2 moved as one body. The undoped stacks' and crystalline oxides' values were calculated beforehand in the DFT code, with the same PAW files. A threshold shift is the vacuum step of a blank, which is the same stack with a layer of HfO₂, less this stack's.", "check_against_measurements": "This method missed its check: for six elements, differences between mean shifts were 0.32 V off, where 0.25 was allowed and predicting no change gives 0.44. That supports a large change's direction, and not its size. The other quantities are unchecked. No measured shift was compared for B. No measured shift was compared for Nb.", "limits": "There is no silicon channel, gate metal or fixed charge, and the layer was put at the interface by hand. The potentials have no explicit long-range electrostatics. PET-MAD's energies favour large dipoles more than r²SCAN's do, so it probably exaggerates differences between layers. The slab's free faces can set its gap. The melt's height is fixed by an assumed volume for each oxide, which the added thickness mostly repeats.", "note": "This is one small glass. Its step scatters from glass to glass by 0.6 to 1.2 V, depending on the layer, so only the mean of many is a prediction. A state's shares are as the DFT code divides it among the atoms, and another division would give other shares.", "zero_of_the_shifts": "The blank only adds HfO₂ to HfO₂, which should shift nothing, yet its vacuum step lies 0.26 ± 0.05 V from that of the stack with no layer, for an unknown cause. So the zero of these shifts is unsure by about that much, and those from the blank were mostly more negative than the measured ones. This layer's mean shift is negative from the blank and positive from the stack with no layer, so the calculation doesn't show which way it moves a threshold.", "threshold_shift_of_all_cells_V": {"mean": -0.247, "standard_error": 0.063, "cells": 122, "mean_from_the_stack_with_no_layer": 0.011}, "r2SCAN": {"vacuum_step_hafnia_less_silica_eV": 0.118, "slab_gap_eV": 2.754, "highest_filled_state_shares": {"Si": 0.0, "O": 0.95, "Hf": 0.04, "B": 0.0, "Nb": 0.0}, "lowest_empty_state_shares": {"Si": 0.01, "O": 0.3, "Hf": 0.0, "B": 0.01, "Nb": 0.68}, "threshold_shift_V": -0.515, "largest_force_left_eV_per_angstrom": 0.097, "dopants": {"B": {"effective_coordination_number": 2.98, "oxygen_bond_angstrom": 1.375, "share_of_its_oxygens_on_Si": 0.33, "share_of_its_oxygens_on_Hf": 0.17}, "Nb": {"effective_coordination_number": 4.83, "oxygen_bond_angstrom": 1.928, "share_of_its_oxygens_on_Si": 0.2, "share_of_its_oxygens_on_Hf": 0.56}}, "Si_O_Si_bridges": 43, "oxygens_on_one_Si": 10, "O_O_bonds": 0}, "structure_from_the_learned_potentials": {"cell_angstrom": [10.5, 10.5, 31.0], "elements": "Si O O Si Si Si Si O O Si Si O Si O O O O O O Si O O Si O O O O Si O Si O Si O O O O O O Si O O O Si O Si O Si Si O Si O Si Si O O Si O O O O O O O Si O Si O O O O O O O O O O Hf O O O O O O Hf Hf O Hf Hf Hf Hf O Hf O O Hf Hf Hf O O O O O O Hf Hf O O O O O O O Hf O O Hf O O O O O Hf O Hf O O O O O O O Hf O Hf O Hf Hf O O O Hf O Hf Hf O B Nb O O O O O O O O Nb O O O O Nb Nb O O O B O Nb Nb O", "tags": "11100111110010101000110110011010100010101011100001110010100110110111010111121121121111111211121121112122112111212211122121112212122112112111221111111111111111111111111111", "positions_angstrom": [[0.432, 3.537, 12.935], [4.651, 4.815, 10.627], [4.112, 7.332, 10.573], [3.596, 3.694, 6.888], [5.059, 10.08, 8.708], [8.621, 2.128, 12.084], [3.691, 5.939, 11.225], [9.91, 6.436, 14.923], [2.086, 5.983, 15.55], [1.554, 8.979, 12.936], [6.963, 6.134, 8.475], [6.933, 4.547, 8.766], [9.389, 9.844, 11.335], [4.485, 0.013, 5.497], [7.732, 2.536, 13.363], [4.47, 0.942, 8.011], [8.399, 0.543, 11.831], [0.477, 1.61, 8.154], [4.698, 9.013, 7.56], [1.615, 8.083, 7.346], [6.752, 3.241, 18.179], [10.304, 5.894, 9.592], [4.222, 6.594, 6.84], [0.107, 4.615, 11.778], [8.162, 3.271, 11.003], [10.227, 4.294, 7.497], [6.672, 10.283, 8.874], [4.246, 8.81, 11.172], [4.588, 3.606, 13.287], [5.058, 1.201, 6.494], [6.603, 6.807, 16.11], [3.952, 9.093, 6.096], [9.938, 10.388, 9.93], [4.401, 7.62, 5.56], [2.312, 8.982, 6.137], [0.42, 6.954, 7.274], [1.313, 7.481, 13.486], [8.428, 6.353, 7.772], [4.401, 3.361, 9.967], [5.656, 6.439, 7.583], [0.237, 9.501, 12.17], [4.059, 3.789, 8.435], [3.385, 2.639, 12.689], [3.484, 2.53, 11.054], [7.237, 3.231, 9.673], [4.502, 2.638, 6.044], [7.608, 0.792, 7.975], [0.862, 3.185, 7.972], [8.03, 2.126, 8.846], [7.019, 7.773, 11.31], [10.206, 2.196, 12.403], [0.852, 4.973, 10.403], [9.959, 5.845, 8.013], [2.048, 3.235, 6.871], [8.447, 8.523, 11.298], [10.395, 0.1, 8.408], [6.887, 6.989, 9.886], [1.39, 3.783, 9.398], [3.802, 5.15, 6.239], [4.18, 9.912, 10.017], [3.408, 1.288, 13.553], [8.996, 0.065, 7.546], [2.966, 9.091, 12.105], [9.546, 4.914, 15.382], [0.916, 9.347, 8.147], [0.96, 7.009, 15.018], [5.805, 2.576, 10.03], [3.962, 7.762, 17.025], [6.688, 1.162, 6.659], [2.158, 5.779, 10.846], [2.917, 7.122, 7.755], [6.822, 6.793, 12.632], [3.677, 7.778, 22.021], [2.701, 10.152, 18.961], [6.568, 7.474, 19.193], [6.761, 0.319, 25.503], [6.392, 4.686, 16.555], [8.965, 10.198, 20.862], [8.691, 6.096, 23.863], [9.876, 5.332, 20.4], [1.678, 3.312, 20.831], [9.955, 4.055, 23.121], [7.546, 1.2, 16.112], [6.238, 1.25, 17.773], [0.093, 7.01, 19.624], [9.371, 7.736, 18.36], [2.784, 9.006, 20.63], [5.363, 6.948, 20.809], [0.232, 2.443, 22.124], [5.289, 5.896, 24.372], [9.168, 7.544, 21.708], [5.635, 2.344, 22.55], [6.378, 1.877, 20.698], [3.602, 9.487, 24.331], [6.928, 10.408, 20.617], [10.288, 6.007, 22.596], [7.628, 7.674, 23.157], [3.639, 0.199, 21.355], [10.253, 4.715, 16.806], [5.59, 10.114, 18.942], [6.673, 4.897, 25.346], [4.575, 8.558, 14.354], [0.393, 7.597, 23.627], [5.521, 9.938, 24.312], [2.93, 5.842, 17.356], [6.498, 8.566, 21.558], [7.435, 2.762, 23.413], [6.155, 6.245, 22.582], [5.65, 0.484, 14.065], [4.116, 5.285, 20.653], [2.013, 2.559, 23.247], [1.736, 6.604, 18.723], [2.765, 0.631, 23.075], [6.087, 7.966, 24.483], [7.892, 5.48, 17.887], [0.72, 2.99, 17.135], [4.127, 2.777, 21.154], [6.407, 0.351, 22.695], [4.647, 4.183, 23.349], [7.795, 9.036, 16.741], [3.535, 6.627, 24.875], [2.979, 4.235, 22.137], [7.993, 4.492, 15.35], [9.806, 0.979, 19.335], [8.57, 9.353, 23.774], [9.914, 0.887, 23.218], [1.068, 0.685, 21.117], [8.926, 2.483, 25.452], [7.84, 0.644, 18.84], [1.862, 5.722, 22.84], [4.482, 1.373, 23.899], [8.478, 4.026, 19.41], [6.802, 4.667, 20.364], [8.203, 1.012, 24.333], [9.313, 2.569, 20.669], [10.171, 9.413, 22.429], [8.328, 4.138, 24.548], [4.103, 8.075, 19.541], [0.94, 8.298, 20.932], [9.419, 2.676, 18.16], [2.485, 7.755, 23.63], [1.48, 9.686, 23.379], [2.735, 1.658, 19.886], [5.191, 3.792, 19.551], [4.375, 2.054, 18.663], [8.246, 9.232, 15.468], [6.074, 7.4, 14.31], [1.898, 9.893, 14.224], [4.84, 5.104, 17.902], [1.174, 1.801, 18.701], [9.418, 9.816, 15.132], [5.099, 10.464, 16.47], [2.788, 10.235, 16.399], [0.928, 8.232, 16.068], [5.298, 5.43, 14.673], [6.624, 1.882, 14.718], [3.972, 5.911, 12.835], [0.767, 1.509, 15.802], [5.805, 8.851, 11.661], [2.376, 3.968, 17.528], [7.645, 7.396, 17.764], [0.577, 10.144, 16.111], [10.449, 10.198, 17.81], [10.344, 3.921, 14.364], [7.409, 8.698, 14.478], [4.596, 4.946, 13.6], [5.563, 2.911, 15.869], [4.078, 9.384, 17.818], [3.852, 10.333, 14.762], [2.019, 3.394, 13.049]]}, "structure_after_r2SCAN": {"cell_angstrom": [10.5, 10.5, 31.0], "elements": "Si O O Si Si Si Si O O Si Si O Si O O O O O O Si O O Si O O O O Si O Si O Si O O O O O O Si O O O Si O Si O Si Si O Si O Si Si O O Si O O O O O O O Si O Si O O O O O O O O O O Hf O O O O O O Hf Hf O Hf Hf Hf Hf O Hf O O Hf Hf Hf O O O O O O Hf Hf O O O O O O O Hf O O Hf O O O O O Hf O Hf O O O O O O O Hf O Hf O Hf Hf O O O Hf O Hf Hf O B Nb O O O O O O O O Nb O O O O Nb Nb O O O B O Nb Nb O", "tags": "11100111110010101000110110011010100010101011100001110010100110110111010111121121121111111211121121112122112111212211122121112212122112112111221111111111111111111111111111", "positions_angstrom": [[0.45, 3.658, 12.973], [4.715, 4.946, 10.569], [4.063, 7.448, 10.507], [3.596, 3.694, 6.888], [5.059, 10.08, 8.708], [8.676, 2.215, 12.12], [3.72, 6.041, 11.173], [9.868, 6.642, 14.92], [2.04, 6.261, 15.691], [1.587, 9.16, 13.003], [6.963, 6.134, 8.475], [6.933, 4.547, 8.766], [9.415, 9.927, 11.361], [4.485, 0.013, 5.497], [7.809, 2.68, 13.388], [4.47, 0.942, 8.011], [8.439, 0.641, 11.836], [0.477, 1.61, 8.154], [4.698, 9.013, 7.56], [1.615, 8.083, 7.346], [6.74, 3.589, 18.274], [10.322, 5.909, 9.582], [4.222, 6.594, 6.84], [0.138, 4.676, 11.763], [8.218, 3.312, 10.986], [10.227, 4.294, 7.497], [6.672, 10.283, 8.874], [4.243, 8.882, 11.198], [4.613, 3.803, 13.345], [5.058, 1.201, 6.494], [6.617, 7.092, 16.094], [3.952, 9.093, 6.096], [9.968, 10.413, 9.936], [4.401, 7.62, 5.56], [2.312, 8.982, 6.137], [0.42, 6.954, 7.274], [1.333, 7.673, 13.572], [8.428, 6.353, 7.772], [4.433, 3.462, 9.985], [5.656, 6.439, 7.583], [0.255, 9.641, 12.225], [4.059, 3.789, 8.435], [3.412, 2.827, 12.747], [3.484, 2.729, 11.108], [7.258, 3.242, 9.686], [4.502, 2.638, 6.044], [7.608, 0.792, 7.975], [0.862, 3.185, 7.972], [8.03, 2.126, 8.846], [7.061, 7.809, 11.321], [10.259, 2.287, 12.464], [0.882, 4.996, 10.386], [9.959, 5.845, 8.013], [2.048, 3.235, 6.871], [8.463, 8.611, 11.287], [10.395, 0.1, 8.408], [6.907, 7.01, 9.896], [1.39, 3.783, 9.398], [3.802, 5.15, 6.239], [4.222, 9.988, 10.048], [3.468, 1.44, 13.536], [8.996, 0.065, 7.546], [2.979, 9.187, 12.133], [9.497, 5.113, 15.362], [0.916, 9.347, 8.147], [0.903, 7.244, 15.094], [5.814, 2.635, 10.083], [3.95, 8.066, 17.134], [6.688, 1.162, 6.659], [2.198, 5.793, 10.806], [2.917, 7.122, 7.755], [6.927, 6.883, 12.685], [3.696, 8.137, 22.118], [2.694, 10.49, 19.054], [6.524, 7.803, 19.197], [6.764, 0.687, 25.59], [6.361, 4.993, 16.632], [8.97, 10.555, 20.949], [8.694, 6.464, 23.95], [9.839, 5.677, 20.461], [1.668, 3.68, 20.914], [9.958, 4.423, 23.208], [7.547, 1.521, 16.212], [6.211, 1.605, 17.853], [0.029, 7.398, 19.766], [9.325, 8.098, 18.472], [2.79, 9.355, 20.729], [5.382, 7.288, 20.886], [0.225, 2.811, 22.208], [5.292, 6.264, 24.459], [9.187, 7.888, 21.782], [5.634, 2.72, 22.642], [6.384, 2.255, 20.784], [3.605, 9.855, 24.418], [6.931, 10.78, 20.703], [10.293, 6.366, 22.704], [7.631, 8.042, 23.243], [3.637, 0.553, 21.443], [10.218, 4.954, 16.78], [5.576, 10.476, 19.034], [6.676, 5.265, 25.433], [4.631, 8.819, 14.419], [0.396, 7.964, 23.714], [5.524, 10.306, 24.399], [2.87, 6.187, 17.499], [6.527, 8.917, 21.607], [7.438, 3.13, 23.5], [6.166, 6.61, 22.666], [5.692, 0.799, 14.22], [4.101, 5.648, 20.726], [2.016, 2.927, 23.334], [1.673, 7.0, 18.843], [2.768, 0.998, 23.162], [6.09, 8.334, 24.57], [7.888, 5.805, 17.914], [0.723, 3.297, 17.219], [4.12, 3.139, 21.243], [6.41, 0.719, 22.782], [4.65, 4.55, 23.436], [7.802, 9.317, 16.716], [3.538, 6.995, 24.961], [2.976, 4.593, 22.234], [7.939, 4.668, 15.373], [9.789, 1.319, 19.405], [8.573, 9.721, 23.861], [9.917, 1.255, 23.305], [1.08, 1.069, 21.22], [8.929, 2.851, 25.539], [7.826, 1.004, 18.923], [1.865, 6.09, 22.927], [4.485, 1.741, 23.986], [8.465, 4.364, 19.514], [6.772, 5.073, 20.426], [8.206, 1.379, 24.42], [9.294, 2.911, 20.762], [10.18, 9.783, 22.531], [8.331, 4.506, 24.634], [4.102, 8.421, 19.636], [0.932, 8.702, 21.02], [9.427, 3.032, 18.259], [2.488, 8.122, 23.717], [1.483, 10.054, 23.466], [2.716, 2.024, 19.968], [5.168, 4.154, 19.631], [4.359, 2.411, 18.749], [8.264, 9.529, 15.449], [6.134, 7.642, 14.301], [1.946, 10.111, 14.259], [4.808, 5.431, 17.95], [1.156, 2.101, 18.786], [9.41, 10.177, 15.14], [5.06, 10.793, 16.568], [2.763, 10.459, 16.466], [0.807, 8.502, 16.1], [5.292, 5.69, 14.676], [6.664, 2.229, 14.812], [4.008, 6.079, 12.781], [0.828, 1.808, 15.875], [5.8, 8.843, 11.716], [2.324, 4.316, 17.734], [7.642, 7.717, 17.796], [0.576, 10.442, 16.16], [10.433, 10.528, 17.854], [10.289, 4.128, 14.339], [7.46, 8.949, 14.444], [4.621, 5.159, 13.61], [5.547, 3.2, 15.986], [4.062, 9.69, 17.931], [3.901, 10.567, 14.852], [2.038, 3.552, 13.149]]}, "run_times": ["melt and quench of 2 cells with the learned potential PET-MAD, 64 runs (170 atoms): 2,084 to 5,626 s each on 4 vCPUs (AMD EPYC, Intel Xeon).", "r²SCAN relaxation, 126 runs (170 atoms): 123 to 1,141 s each on 16 vCPUs (AMD EPYC, Intel Xeon).", "HSE06 single point, 4 runs (170 atoms): 560 to 1,243 s each on 16 vCPUs (Intel Xeon)."]}